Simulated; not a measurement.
{"formula": "K2FeCl5·H2O", "space_group": "Pnma", "property": "altermagnetism and spin splitting", "method": {"name": "r²SCAN+U (U = 2.5 eV on Fe)", "program": "dft", "known_error": "Its classing of a given order agreed with a second analysis for all 137 antiferromagnets in our tests, so it is as sure as the calculated order and structure."}, "notes": ["In the calculated order, spins are opposed in all of the Fe–Fe pairs at 6.26 Å and in none at 6.85 Å. The real crystal's pattern can be another.", "The remaining notes are on the crystal's structure and ground state.", "In our tests on five chlorides and bromides, the gap in r²SCAN with a U was up to 1.5 eV too narrow.", "r²SCAN+U can choose the wrong magnetic order, or give one to a crystal that really has none."], "structure": {"cell": {"a": 13.613, "b": 9.428, "c": 7.325}, "sites": [["K", "8d", 0.1497, 0.0022, 0.1304], ["Fe", "4c", 0.3906, 0.25, 0.1947], ["O", "4c", 0.0167, 0.25, 0.4608], ["H", "8d", 0.0371, 0.1664, 0.5301], ["Cl", "4c", 0.2495, 0.25, 0.3797], ["Cl", "4c", 0.2923, 0.25, 0.9232], ["Cl", "4c", 0.4924, 0.25, 0.4654], ["Cl", "8d", 0.1008, 0.4973, 0.6912]], "relaxed_in": "r²SCAN+U (U = 2.5 eV on Fe)", "starting_structure": "a measured one from the Crystallography Open Database"}, "values": {"is_altermagnet": false, "largest_spin_moment_within_a_sphere_μB": 3.94, "best_other_order_less_best_altermagnet_meV_per_magnetic_atom": -5.0}, "measured": ["Measured: ordered moment 3.9 μB (for Fe, neutron powder diffraction)."], "ground_state": {"method": "r²SCAN+U", "program": "dft", "energy_above_hull_meV_per_atom": 0, "magnetic_order": "antiferromagnetic"}, "notes_on_the_results": {"notes": ["It isn't an altermagnet, since an inversion takes one spin's atoms to the other's, which makes the two spins' bands the same at every k-point. Of the orders that were searched, the best altermagnet lies 5 meV per Fe higher. That compares the best order of each sort on the structure and k-points of the search's rougher runs, and so leaves out what each gains by relaxing."]}}